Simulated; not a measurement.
{"formula": "Sr2Ni8P", "space_group": "Amm2", "property": "orbital make-up of the electronic states", "method": {"name": "r²SCAN, with Löwdin's projections of the states", "program": "our DFT code", "known_error": "In our tests on 61 crystals, our DFT code and VASP agreed within 0.05 eV on a centre and 1 point on a share nine times in ten, but another choice of orbitals often changes a share by 10 to 60% of itself, and typically moves a centre by 0.1 eV, or by 0.3 for an early metal's d and 0.7 for a metal's p."}, "notes": ["Our DFT code projects the states on free atoms' orbitals, made orthogonal by Löwdin's method, and our own script averages over energy, so counts and shares are approximate.", "A shell's centre is the mean energy of the middle 80% of its filled states, over all its element's atoms, and its marks are the means around their 10% and 90% points. Its count includes its share of the bonds, so a formally empty shell has one too.", "Energies are from the Fermi level, and states are counted down to −12 eV, or −17 for P 3p. A shell may have gaps between its marks, so its centre is a mean and needn't be a level. Weight in a distant band can pull a mark far out, and the centre too.", "Densities of states are of both spins, and are converged to about 5%, except beside narrow peaks and in dips. Those at the Fermi level are averaged over about 0.1 eV, so beside a steep edge they take in its tail.", "The rest of the states lies in shells that aren't named, such as most elements' outer s, or in no orbital, as between the atoms. Most metals' empty p shells aren't projected on, so their neighbours' counts and shares take in part of that weight.", "The empty d shell of Sr is projected on for the shares, and not for the counts.", "The d shell of Sr is wide enough to take in part of the neighbours' states, so its weight at the Fermi level can be too high.", "The remaining notes are on the crystal's structure and ground state.", "r²SCAN can give a metal moments that are too large, or that the real one lacks, and can choose the wrong order."], "caution": "The crystal's structure or ground state is in some doubt; see the notes after the results.", "structure": {"cell": {"a": 3.92, "b": 16.78, "c": 4.875}, "sites": [["Sr", "4d", 0, 0.1178, 0], ["Ni", "2a", 0, 0, 0.4999], ["Ni", "2b", 0.5, 0, 0.8182], ["Ni", "4d", 0, 0.2103, 0.4993], ["Ni", "4e", 0.5, 0.1187, 0.4989], ["Ni", "4e", 0.5, 0.2501, 0.2514], ["P", "2b", 0.5, 0, 0.2872]], "relaxed_in": "r²SCAN", "starting_structure": "a calculated one, made by putting other elements into a structure from the Materials Project or the Crystallography Open Database and relaxing it with the learned potential PET-OMat"}, "values": {"filled_shells": {"Ni 3d": {"electrons_per_atom": 8.9, "centre_eV": -1.79, "lower_mark_eV": -3.3, "upper_mark_eV": -0.6}, "P 3p": {"electrons_per_atom": 4.0, "centre_eV": -4.63, "lower_mark_eV": -6.0, "upper_mark_eV": -1.5}}, "states_at_the_fermi_level_per_eV_per_atom": 0.65, "mean_states_per_eV_per_atom_in_ranges_from_the_fermi_level": {"−1.5 to 0 eV": 2.0, "−0.3 to 0 eV": 0.92, "0 to 0.3 eV": 0.65, "0 to 1.5 eV": 0.5}, "shares_at_the_fermi_level_percent": {"Ni 3d": 78, "P 3p": 5, "Sr 4d": 5, "the rest": 12}, "states_at_the_fermi_level_per_eV_per_atom_of_its_element": {"Sr 4d": 0.17, "Ni 3d": 0.7, "P 3p": 0.38}}, "ground_state": {"method": "r²SCAN", "program": "our DFT code", "energy_above_hull_meV_per_atom": 109, "magnetic_order": "ferromagnetic", "kind_of_order_is_decided_in_this_method": false}, "notes_on_the_results": {"notes": ["Within 1.5 eV of the Fermi level the density of states, per eV and atom and averaged over about 0.1 eV, is highest (2.85) at −1.20 eV. It stays above half of that from −2.98 to −0.48 eV, which reaches beyond those 1.5 eV. Within 1.5 eV of the Fermi level it is lowest (0.38) at the upper end of that range.", "The remaining notes are on the crystal's structure and ground state.", "The magnetic order is undecided, since the lowest states are too close to rank with confidence."]}, "run_times": {"this_property": ["Our DFT code, r²SCAN single point with density of states, 2 runs (11 atoms, 576 k-points, 3,332-point k-mesh for the density of states, spin-polarised): 3.6 to 3.9 min each on 16 vCPUs (AMD EPYC).", "Of these, the runs added for the analysis of the shells (methods run: r²SCAN) used 58 vCPU-minutes.", "Of these, the runs added for the analysis of the Fermi level (methods run: r²SCAN) used 62 vCPU-minutes.", "A calculation may also rest on runs that weren't added for it."]}}